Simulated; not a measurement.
{"formula": "TaVSb4", "space_group": "Cm", "property": "electric field gradients and quadrupole couplings", "method": {"name": "r²SCAN", "program": "dft", "known_error": "In our tests on 74 crystals, none a known magnet or with a U, 83 quadrupole couplings lay typically 10% from the measured ones, but small ones can be far off, and in four salts with nearly degenerate d orbitals Fe's Mössbauer splittings were mostly 1.6 to 3 times too large."}, "notes": ["The gradients are for atoms at rest. Vzz is the tensor's principal value of largest size. A coupling is the size of eQVzz/h, for the isotope's tabulated quadrupole moment Q (Stone, IAEA, INDC(NDS)-0833, 2021). A site's number counts its element's sites in the structure's order.", "Spin–orbit coupling is left out, which can move the gradients at and beside Ta and Sb. In our tests it moved some heavy elements' by next to nothing, and Bi's in Bi₂Se₃ by over half.", "The gradients are those of the magnetic state, whose order, uneven filling of the orbitals or slight distortion can give a site a gradient or an asymmetry that the structure's symmetry forbids. Where it makes a site's atoms differ, the largest is given. An NQR line leaves out the hyperfine field of that order, which would split it."], "caution": "Some of these results are doubtful; see the notes after them.", "structure": {"cell": {"a": 10.162, "b": 3.648, "c": 8.219, "beta": 120.67}, "sites": [["Ta", "2a", 0, 0, 0], ["V", "2a", 0.3004, 0, 0.3782], ["Sb", "2a", 0.2957, 0, 0.7192], ["Sb", "2a", 0.5585, 0, 0.3037], ["Sb", "2a", 0.7487, 0, 0.0854], ["Sb", "2a", 0.993, 0, 0.6416]], "relaxed_in": "r²SCAN", "starting_structure": "a calculated one from the Open Quantum Materials Database"}, "values": {"sites": {"Ta": {"Vzz_1e21_V_per_m2": -15.0, "asymmetry": 0.34, "isotope": "181Ta", "quadrupole_coupling_size_MHz": 1152, "highest_NQR_line_MHz": 244}, "V": {"Vzz_1e21_V_per_m2": -3.8, "asymmetry": 0.3, "isotope": "51V", "quadrupole_coupling_size_MHz": 4.78, "highest_NQR_line_MHz": 1.01}, "Sb1": {"Vzz_1e21_V_per_m2": -18.2, "asymmetry": 0.96, "Vzz_axis": "at 72° to its shortest bond (to Sb)", "isotope": "121Sb", "quadrupole_coupling_size_MHz": 240, "highest_NQR_line_MHz": 63.8}, "Sb2": {"Vzz_1e21_V_per_m2": -10.1, "asymmetry": 0.04, "Vzz_axis": "along c", "isotope": "121Sb", "quadrupole_coupling_size_MHz": 132, "highest_NQR_line_MHz": 39.7}, "Sb3": {"Vzz_1e21_V_per_m2": -6.26, "asymmetry": 0.39, "Vzz_axis": "at 58° to its shortest bond (to V)", "isotope": "121Sb", "quadrupole_coupling_size_MHz": 82.2, "highest_NQR_line_MHz": 24.0}, "Sb4": {"Vzz_1e21_V_per_m2": -21.1, "asymmetry": 0.75, "Vzz_axis": "at 46° to its shortest bond (to V)", "isotope": "121Sb", "quadrupole_coupling_size_MHz": 278, "highest_NQR_line_MHz": 76.5}}}, "ground_state": {"method": "r²SCAN", "program": "dft", "energy_above_hull_meV_per_atom": 52, "magnetic_order": "antiferromagnetic", "kind_of_order_is_decided_in_this_method": false}, "notes_on_the_results": {"notes": ["By Löwdin's projections, Sb1's p orbital along the axis of Vzz holds 1.25 electrons, and the two across it 1.05 each on average; Sb2's p orbital along the axis of Vzz holds 1.21 electrons, and the two across it 1.12 each on average; Sb4's p orbital along the axis of Vzz holds 1.27 electrons, and the two across it 1.04 each on average. These counts move charge from anions to cations, so they compare only between sites with like neighbours, and to about 0.03 electron. In our tests such counts followed large changes of a gradient, but not always those of about 10%.", "At Ta and V, a coarser mesh of k-points may change the gradient by up to a quarter, or by 0.04 × 10²¹ V/m² where it is small.", "Where the asymmetry is near 1, Vzz's sign and axis say little.", "The remaining notes are on the crystal's structure and ground state.", "The magnetic order is undecided, since the lowest states are too close to rank with confidence. Only some starts reach its moments, and DFT often gives such a metal moments that the real one lacks, so this one's may not be real."]}, "run_times": {"this_property": ["r²SCAN single point with electric field gradients, 2 runs (12 atoms, spin-polarised): 2.7 min (360 k-points) and 5.3 min (768 k-points) on 16 vCPUs (AMD EPYC).", "r²SCAN single point (12 atoms, 432 k-points, spin-polarised): 4.1 min on 16 vCPUs (AMD EPYC).", "Together these used 3.2 vCPU-hours."]}}